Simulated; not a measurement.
{"material": "amorphous Hf₁O₁.₇₁N₀.₁₉ on monolayer MoS₂", "family": "amorphous insulators on monolayer channels", "design": {"channel": "MoS2", "host": "Hf", "guest": null, "share": 0.3, "nitrogen": 0.1}, "what": "one periodic stack of amorphous Hf₁O₁.₇₁N₀.₁₉ and monolayer MoS₂, with two interfaces", "formula": "Hf38Mo12H8N8O68S24", "method": "A stack is periodic, with one perfect trigonal prismatic sheet of 12 formula units between the two faces of a film of the insulator. The film was melted and quenched alone by the learned potential PET-MAD, with every mass set to 25 u, and four hydrogens on each face, which extra anions balance (two H₂O in an oxide). Restraints kept it within 21 Å, the anions apart, and each hydrogen on an anion near its face. That potential, with D3's dispersion, laid the sheet on the film and set the stack's height. Then r²SCAN+rVV10 relaxed its atoms for up to about eight steps at Γ, and r²SCAN at one other k-point lined up the sheet and the film's middle by the potentials at their atoms. The insulator's edges are medians over 6 cells of the glass alone, which PET-MAD quenched and r²SCAN relaxed. They are from PBE0 with 1/ε∞ of exact exchange, in one snapshot of PET-MAD's zero-point and 300 K vibrations. The sheet is cut from the 2H crystal, as r²SCAN+rVV10 relaxes that. Its edges are the free sheet's in HSE06, each moved as spin–orbit coupling moves r²SCAN's. The code is our DFT code, but for the crystal, the spin–orbit shifts and the glass's ε∞, which are VASP's.", "check_against_measurements": {"summary": "This method failed its check, against 20 barriers for holes by photoemission on MoS₂ and WS₂ of one or more layers. A change of insulator was 1.31 eV off (root mean square), where 0.5 was allowed and predicting no change gives 1.28. The values were 1.0 eV off, and the worst, one each of TiO₂ and ZnO, 2.5 eV. Three changes of channel on silica were 0.95 eV off, against 0.57. Six conduction edges by internal photoemission were from 0.4 eV too low to 1.4 eV too high. These figures are from before hydrogen was tethered to the anions in the melt. The channel's gap, which the barrier for electrons subtracts, is unchecked, as are the density, the permittivity and the bonds.", "properties": {}}, "caveats": ["The barriers rest on the dipoles of the film's faces, which the potential and the assumed amount of hydrogen set, and the standard errors leave that out. The potential feels no long-range field, and nothing keeps a film unpolarised. So a stack's barriers are for the film's middle, between faces whose own can differ by 2 eV. An insulator that is grown on a sheet may meet it quite differently, and its screening of the sheet's gap isn't included.", "A stack has a gap if r²SCAN gives it over 0.3 eV at its one k-point. The others are averaged in, and the mean is unsound if they are the majority.", "By our own rule, a cell is partly crystallised if its cations' strongest Bragg peak is over half a perfect crystal's. Glassy ones have 0.15 to 0.4 of it, and some lie between.", "The hybrid's gaps of these glasses can miss those of real films by about 2 eV either way. Silica's is 9.9 eV against a measured 8.9 (Afanas'ev and Stesmans, 2000).", "The quick quench leaves defects in some films, such as molecules of water, or silicon with under four anions."], "against_photoemission": "This very pair wasn't compared. In the check's HfO₂ on multilayer MoS₂, the barrier for holes is 0.19 eV above the median of 2 series of measurements (whose values span 0.2 eV). Nitrogen moves the valence edge, and this design may miss by another amount.", "this_stack": {"electron_barrier_ev": 1.926, "hole_barrier_ev": 1.281, "r2scan_gap_at_one_k_point_ev": 2.075}, "mean_of_all_stacks": {"electron_barrier_ev": 2.334, "hole_barrier_ev": 0.873, "percent_with_a_gap": 100.0}, "partly_crystallised": false, "strongest_bragg_peak_of_the_cations": 0.491, "closest_pair_across_without_hydrogen": {"atoms": "S–O", "angstrom": 2.73}, "hydrogens_on_no_anion": 0, "oxygens_with_two_or_more_hydrogens": 0, "quench_ps": 14.1, "structure_from_learned_potential": {"lattice_angstrom": [[11.0, 0.0, 0.0], [-5.5, 9.526, 0.0], [0.0, 0.0, 23.564]], "sites_fractional": [["Mo", 0.1601, 0.6654, 0.0436], ["S", 0.826, 0.3275, 0.9782], ["S", 0.8263, 0.3317, 0.1088], ["Mo", 0.3266, 0.9992, 0.0436], ["S", 0.9921, 0.6661, 0.9786], ["S", 0.9926, 0.6652, 0.1092], ["Mo", 0.1608, 0.1661, 0.0441], ["S", 0.826, 0.8358, 0.9802], ["S", 0.8265, 0.8319, 0.1111], ["Mo", 0.3259, 0.4988, 0.0439], ["S", 0.9932, 0.1648, 0.9788], ["S", 0.9961, 0.1681, 0.1109], ["Mo", 0.4923, 0.8316, 0.0448], ["S", 0.1598, 0.4988, 0.9778], ["S", 0.16, 0.4996, 0.11], ["Mo", 0.4929, 0.3324, 0.0433], ["S", 0.1596, 0.999, 0.9778], ["S", 0.1611, 1.0, 0.1099], ["Mo", 0.6589, 0.6656, 0.0444], ["S", 0.3261, 0.3327, 0.9777], ["S", 0.3275, 0.3332, 0.1097], ["Mo", 0.8269, 0.0004, 0.046], ["S", 0.4928, 0.6661, 0.9785], ["S", 0.4919, 0.6648, 0.1104], ["Mo", 0.658, 0.1631, 0.044], ["S", 0.3276, 0.8325, 0.978], ["S", 0.3254, 0.8328, 0.11], ["Mo", 0.8249, 0.498, 0.043], ["S", 0.4932, 0.1653, 0.9773], ["S", 0.4924, 0.1661, 0.1095], ["Mo", 0.9933, 0.8335, 0.0443], ["S", 0.6592, 0.5001, 0.9776], ["S", 0.659, 0.4982, 0.1095], ["Mo", 0.9951, 0.332, 0.0441], ["S", 0.6597, 0.9964, 0.9792], ["S", 0.6579, 0.999, 0.1112], ["O", 0.763, 0.2877, 0.7733], ["Hf", 0.9971, 0.0223, 0.6342], ["O", 0.5772, 0.0118, 0.4144], ["O", 0.3246, 0.8375, 0.4387], ["O", 0.3532, 0.8429, 0.3252], ["O", 0.2764, 0.7519, 0.5513], ["Hf", 0.8372, 0.2846, 0.8506], ["Hf", 0.9544, 0.7553, 0.7078], ["O", 0.5562, 0.4835, 0.4484], ["O", 0.3613, 0.9414, 0.6513], ["Hf", 0.514, 0.3285, 0.3883], ["O", 0.8547, 0.0555, 0.848], ["Hf", 0.5415, 0.4604, 0.5367], ["O", 0.733, 0.0196, 0.7309], ["O", 0.0718, 0.7595, 0.4261], ["O", 0.637, 0.0772, 0.6302], ["Hf", 0.4648, 0.8226, 0.3833], ["Hf", 0.1204, 0.5451, 0.6897], ["Hf", 0.6725, 0.9345, 0.807], ["Hf", 0.4883, 0.1501, 0.6366], ["O", 0.6385, 0.0854, 0.8499], ["O", 0.6852, 0.8552, 0.3847], ["Hf", 0.1462, 0.3349, 0.781], ["N", 0.3144, 0.9986, 0.7971], ["O", 0.8229, 0.5112, 0.22], ["O", 0.4925, 0.4753, 0.7172], ["O", 0.8207, 0.7375, 0.4317], ["Hf", 0.9947, 0.8473, 0.4832], ["Hf", 0.7962, 0.0487, 0.4285], ["O", 0.0796, 0.7354, 0.3049], ["Hf", 0.171, 0.1423, 0.4091], ["O", 0.5513, 0.0926, 0.7187], ["O", 0.6694, 0.4174, 0.337], ["Hf", 0.7588, 0.295, 0.4901], ["O", 0.8348, 0.7253, 0.8783], ["N", 0.4545, 0.8246, 0.7753], ["O", 0.4623, 0.6405, 0.4004], ["O", 0.5701, 0.254, 0.4562], ["O", 0.0886, 0.6657, 0.7511], ["N", 0.4323, 0.2839, 0.5896], ["Hf", 0.6336, 0.7076, 0.4576], ["O", 0.1511, 0.1562, 0.8172], ["O", 0.1978, 0.5657, 0.4167], ["N", 0.1533, 0.2127, 0.5955], ["Hf", 0.2124, 0.8811, 0.3651], ["O", 0.8256, 0.7213, 0.308], ["Hf", 0.5213, 0.1302, 0.7972], ["O", 0.8538, 0.4642, 0.8653], ["O", 0.1715, 0.4864, 0.527], ["Hf", 0.194, 0.0519, 0.7494], ["O", 0.9523, 0.4204, 0.6187], ["Hf", 0.2538, 0.1479, 0.5425], ["O", 0.3165, 0.7005, 0.6611], ["O", 0.6975, 0.6604, 0.5404], ["O", 0.1054, 0.2958, 0.407], ["Hf", 0.7875, 0.2107, 0.6954], ["Hf", 0.8518, 0.5551, 0.2994], ["N", 0.0115, 0.6994, 0.5383], ["O", 0.3553, 0.0309, 0.5532], ["O", 0.3692, 0.1023, 0.3867], ["O", 0.3535, 0.4418, 0.8179], ["O", 0.6813, 0.9, 0.4909], ["O", 0.8267, 0.9112, 0.5834], ["O", 0.2921, 0.2867, 0.4812], ["O", 0.8101, 0.5921, 0.763], ["O", 0.0474, 0.6743, 0.6491], ["Hf", 0.0023, 0.4031, 0.3943], ["O", 0.0252, 0.8617, 0.7804], ["O", 0.4793, 0.5374, 0.6092], ["O", 0.5534, 0.8191, 0.5981], ["Hf", 0.0465, 0.3181, 0.5794], ["O", 0.0779, 0.9537, 0.564], ["O", 0.7141, 0.4161, 0.5432], ["O", 0.7758, 0.6079, 0.6484], ["O", 0.1617, 0.2158, 0.7137], ["O", 0.0325, 0.3416, 0.8423], ["O", 0.6128, 0.0986, 0.5207], ["O", 0.8119, 0.2385, 0.4148], ["O", 0.6836, 0.3274, 0.6679], ["N", 0.9655, 0.0131, 0.4405], ["O", 0.8777, 0.2005, 0.5213], ["O", 0.6297, 0.7376, 0.8177], ["Hf", 0.8806, 0.8735, 0.3599], ["O", 0.2495, 0.5382, 0.7534], ["Hf", 0.2567, 0.7945, 0.7985], ["Hf", 0.6843, 0.7316, 0.6275], ["O", 0.2043, 0.0146, 0.4671], ["Hf", 0.141, 0.6541, 0.4849], ["O", 0.8474, 0.8544, 0.6846], ["N", 0.8716, 0.0632, 0.3348], ["O", 0.8936, 0.1476, 0.6317], ["O", 0.1004, 0.9844, 0.3484], ["O", 0.3394, 0.3392, 0.3738], ["N", 0.1191, 0.9431, 0.6719], ["O", 0.9471, 0.4713, 0.4663], ["O", 0.5714, 0.7381, 0.6961], ["Hf", 0.9406, 0.6589, 0.8368], ["Hf", 0.5036, 0.886, 0.6849], ["Hf", 0.3342, 0.3402, 0.6542], ["O", 0.4369, 0.5836, 0.5073], ["O", 0.2134, 0.4532, 0.6354], ["Hf", 0.3509, 0.6272, 0.5832], ["Hf", 0.3089, 0.4628, 0.4367], ["O", 0.1376, 0.7298, 0.8646], ["O", 0.9585, 0.458, 0.3239], ["Hf", 0.8771, 0.5491, 0.5932], ["Hf", 0.7206, 0.0168, 0.5669], ["Hf", 0.4414, 0.0419, 0.469], ["O", 0.5393, 0.3169, 0.8009], ["Hf", 0.1848, 0.853, 0.6013], ["O", 0.3841, 0.1985, 0.6963], ["O", 0.999, 0.345, 0.7225], ["Hf", 0.4678, 0.6278, 0.766], ["Hf", 0.6411, 0.4246, 0.7335], ["H", 0.8253, 0.4381, 0.1986], ["H", 0.9593, 0.1489, 0.3199], ["H", 0.1352, 0.6974, 0.2896], ["H", 0.7931, 0.0472, 0.3075], ["H", 0.1722, 0.1456, 0.8559], ["H", 0.9397, 0.0506, 0.8439], ["H", 0.4008, 0.3902, 0.8276], ["H", 0.7561, 0.7296, 0.861]]}, "structure_after_r2scan": {"lattice_angstrom": [[11.0, 0.0, 0.0], [-5.5, 9.526, 0.0], [0.0, 0.0, 23.564]], "sites_fractional": [["Mo", 0.1464, 0.6347, 0.0417], ["S", 0.8124, 0.2964, 0.9765], ["S", 0.8129, 0.3014, 0.1079], ["Mo", 0.3128, 0.9674, 0.042], ["S", 0.9792, 0.6362, 0.9763], ["S", 0.9798, 0.6343, 0.1077], ["Mo", 0.1472, 0.1344, 0.0427], ["S", 0.8121, 0.8048, 0.9779], ["S", 0.8128, 0.8001, 0.11], ["Mo", 0.313, 0.4677, 0.042], ["S", 0.98, 0.1332, 0.9772], ["S", 0.9824, 0.1364, 0.1098], ["Mo", 0.4795, 0.8004, 0.0432], ["S", 0.1467, 0.468, 0.9756], ["S", 0.1474, 0.4691, 0.1085], ["Mo", 0.4804, 0.3014, 0.0415], ["S", 0.1457, 0.9675, 0.9757], ["S", 0.1469, 0.9675, 0.1086], ["Mo", 0.6465, 0.6347, 0.0426], ["S", 0.3127, 0.3007, 0.9755], ["S", 0.3146, 0.3018, 0.1083], ["Mo", 0.8131, 0.9686, 0.0446], ["S", 0.4801, 0.6349, 0.9762], ["S", 0.4791, 0.6329, 0.1089], ["Mo", 0.6446, 0.132, 0.0426], ["S", 0.315, 0.8013, 0.976], ["S", 0.3117, 0.8007, 0.1086], ["Mo", 0.8127, 0.4681, 0.0413], ["S", 0.4796, 0.1336, 0.9755], ["S", 0.4788, 0.1344, 0.1083], ["Mo", 0.9791, 0.8018, 0.0425], ["S", 0.6467, 0.4694, 0.9751], ["S", 0.6463, 0.467, 0.1078], ["Mo", 0.9816, 0.3013, 0.0427], ["S", 0.6466, 0.9654, 0.9772], ["S", 0.6446, 0.9674, 0.1101], ["O", 0.7739, 0.2777, 0.7786], ["Hf", 0.0046, 0.035, 0.6356], ["O", 0.5821, 0.0246, 0.4178], ["O", 0.3292, 0.8493, 0.439], ["O", 0.3608, 0.8622, 0.3266], ["O", 0.2784, 0.7562, 0.5507], ["Hf", 0.8411, 0.2713, 0.8556], ["Hf", 0.9647, 0.7662, 0.7097], ["O", 0.568, 0.4988, 0.4493], ["O", 0.364, 0.9514, 0.6537], ["Hf", 0.5176, 0.3433, 0.39], ["O", 0.8459, 0.0677, 0.8512], ["Hf", 0.5498, 0.4718, 0.5369], ["O", 0.7269, 0.0157, 0.7335], ["O", 0.0756, 0.7711, 0.4272], ["O", 0.6384, 0.0802, 0.6329], ["Hf", 0.4721, 0.8388, 0.3838], ["Hf", 0.1242, 0.5518, 0.6886], ["Hf", 0.6568, 0.9358, 0.8101], ["Hf", 0.4946, 0.1588, 0.6374], ["O", 0.627, 0.0859, 0.8546], ["O", 0.6918, 0.8691, 0.3869], ["Hf", 0.1455, 0.3376, 0.7784], ["N", 0.3301, 0.0295, 0.8004], ["O", 0.8188, 0.519, 0.2207], ["O", 0.4935, 0.4864, 0.715], ["O", 0.8264, 0.7502, 0.4319], ["Hf", 0.9977, 0.8573, 0.4845], ["Hf", 0.8071, 0.0655, 0.4314], ["O", 0.0821, 0.7474, 0.3071], ["Hf", 0.1769, 0.1564, 0.41], ["O", 0.5543, 0.1018, 0.7212], ["O", 0.6737, 0.4324, 0.3389], ["Hf", 0.7616, 0.3059, 0.4907], ["O", 0.8441, 0.7205, 0.8728], ["N", 0.4442, 0.8259, 0.7752], ["O", 0.4635, 0.6559, 0.4043], ["O", 0.5723, 0.2658, 0.4581], ["O", 0.0887, 0.6575, 0.7539], ["N", 0.4381, 0.2928, 0.5893], ["Hf", 0.6393, 0.7213, 0.4586], ["O", 0.1359, 0.1506, 0.8136], ["O", 0.1979, 0.5784, 0.4143], ["N", 0.1572, 0.2219, 0.5944], ["Hf", 0.2183, 0.8963, 0.3667], ["O", 0.8291, 0.7355, 0.3077], ["Hf", 0.5362, 0.1568, 0.7989], ["O", 0.8578, 0.4537, 0.8703], ["O", 0.1834, 0.4899, 0.5205], ["Hf", 0.2084, 0.0688, 0.7477], ["O", 0.9678, 0.441, 0.6118], ["Hf", 0.2587, 0.1581, 0.5422], ["O", 0.3178, 0.7086, 0.6599], ["O", 0.7077, 0.6734, 0.542], ["O", 0.1045, 0.3058, 0.4084], ["Hf", 0.7875, 0.2089, 0.6988], ["Hf", 0.8538, 0.5681, 0.2998], ["N", 0.0191, 0.7123, 0.5392], ["O", 0.3574, 0.0372, 0.5548], ["O", 0.3739, 0.1168, 0.3874], ["O", 0.3529, 0.4401, 0.8156], ["O", 0.6887, 0.9126, 0.4927], ["O", 0.8301, 0.922, 0.5868], ["O", 0.298, 0.2995, 0.4822], ["O", 0.8211, 0.5992, 0.7626], ["O", 0.0494, 0.6847, 0.6509], ["Hf", 0.0035, 0.4136, 0.3939], ["O", 0.0617, 0.8655, 0.7804], ["O", 0.4852, 0.5465, 0.6088], ["O", 0.5573, 0.8263, 0.5985], ["Hf", 0.0525, 0.328, 0.5762], ["O", 0.0811, 0.9639, 0.5649], ["O", 0.7206, 0.4286, 0.5441], ["O", 0.7723, 0.6097, 0.6507], ["O", 0.1622, 0.2208, 0.7103], ["O", 0.0385, 0.3412, 0.8426], ["O", 0.6162, 0.1121, 0.524], ["O", 0.8126, 0.2509, 0.415], ["O", 0.6945, 0.3335, 0.6691], ["N", 0.9733, 0.0262, 0.4423], ["O", 0.8797, 0.2056, 0.519], ["O", 0.6232, 0.7436, 0.8202], ["Hf", 0.8854, 0.8863, 0.3601], ["O", 0.2534, 0.5352, 0.7477], ["Hf", 0.2514, 0.8185, 0.7984], ["Hf", 0.6886, 0.7416, 0.6297], ["O", 0.2097, 0.0254, 0.4676], ["Hf", 0.1443, 0.6647, 0.484], ["O", 0.8549, 0.8612, 0.6869], ["N", 0.8772, 0.0776, 0.3367], ["O", 0.8987, 0.1619, 0.6309], ["O", 0.1043, 0.997, 0.3496], ["O", 0.3435, 0.3559, 0.3766], ["N", 0.1259, 0.9546, 0.6716], ["O", 0.9512, 0.4811, 0.4674], ["O", 0.5718, 0.7449, 0.6972], ["Hf", 0.9442, 0.6397, 0.8367], ["Hf", 0.5023, 0.8925, 0.687], ["Hf", 0.3388, 0.3518, 0.6525], ["O", 0.4476, 0.597, 0.5082], ["O", 0.2179, 0.4621, 0.632], ["Hf", 0.359, 0.6386, 0.5828], ["Hf", 0.3071, 0.4771, 0.4403], ["O", 0.1446, 0.733, 0.8655], ["O", 0.9581, 0.4698, 0.3241], ["Hf", 0.883, 0.5622, 0.5933], ["Hf", 0.7245, 0.0265, 0.5686], ["Hf", 0.4462, 0.0534, 0.4704], ["O", 0.5638, 0.3464, 0.7967], ["Hf", 0.189, 0.8635, 0.6019], ["O", 0.3925, 0.213, 0.6958], ["O", 0.0005, 0.3505, 0.7199], ["Hf", 0.4649, 0.6319, 0.7663], ["Hf", 0.6501, 0.4473, 0.7264], ["H", 0.8162, 0.4412, 0.2009], ["H", 0.9637, 0.1624, 0.3206], ["H", 0.1368, 0.7084, 0.2917], ["H", 0.7968, 0.0615, 0.3106], ["H", 0.1579, 0.1372, 0.8519], ["H", 0.9357, 0.0733, 0.8455], ["H", 0.4046, 0.3928, 0.8254], ["H", 0.765, 0.7265, 0.8574]]}, "definitions": "The barrier for holes is the channel's valence edge less the insulator's, and that for electrons is the insulator's conduction edge less the channel's. By our own rule, the glass's valence edge passes over one filled level for every 20 anions, which in oxides usually puts it 0.2 to 0.7 eV under the highest, and with nitrogen can put it further. Its conduction edge passes over up to as many empty levels that are spread over fewer than ten atoms.", "run_times": ["r²SCAN and HSE06 on the channel in our DFT code, 2 runs (3 to 12 atoms): 8 to 30 s each on 16 vCPUs (AMD EPYC, Intel Xeon).", "melt, quench and vibrations of the glass with PET-MAD, 6 runs (99 atoms): 1,754 to 2,446 s each on 4 vCPUs (AMD EPYC).", "r²SCAN relaxation of the glass in our DFT code, 6 runs (99 atoms): 129 to 827 s each on 16 vCPUs (AMD EPYC, Intel Xeon).", "levels of the glass in our DFT code, once with HSE06 and twice with dielectric-dependent PBE0, 6 runs (99 atoms): 423 to 873 s each on 16 vCPUs (AMD EPYC, Intel Xeon).", "melt and quench of the film with PET-MAD, 16 runs (122 atoms): 1,343 to 2,650 s each on 4 vCPUs (AMD EPYC).", "relaxation of the sheet on the film with PET-MAD and D3, 16 runs (158 atoms): 455 to 1,662 s each on 4 vCPUs (AMD EPYC).", "r²SCAN+rVV10 relaxation of the stack in our DFT code, 16 runs (158 atoms): 114 to 162 s each on 16 vCPUs (AMD EPYC)."]}